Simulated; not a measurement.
{"formula": "PbZrO3", "space_group": "Pbam", "property": "band gap under pressure", "method": {"name": "r²SCAN, from cells of slightly less and more volume with the shape and atoms relaxed, at 0 K", "program": "dft", "known_error": "In our tests of r²SCAN on nine mostly stiff crystals without moments, the gap's dE/d ln V was on average 1.0 eV from the measured one and its dE/dP 7 meV per GPa, though a soft crystal's error per GPa can be many times that."}, "notes": ["The slopes leave out spin–orbit coupling, which can change them.", "The remaining notes are on the crystal's structure and ground state.", "The gap in r²SCAN is typically 20 to 30% too narrow, by our tests.", "With spin–orbit coupling a gap in r²SCAN is usually too narrow, so it needn't be nearer the real one than the gap without."], "caution": "The crystal's structure or ground state is in some doubt; see the notes after the results.", "values": {"gap_slope_with_pressure_meV_per_GPa": -35.0, "gap_slope_with_log_volume_eV": 4.3, "least_direct_gap_slope_with_log_volume_eV": 4.3, "hydrostatic_bulk_modulus_GPa": 123}, "measured": ["Measured: bulk modulus 154 GPa (orthorhombic (I), K0' fixed at 4, Birch-Murnaghan fit, X-ray diffraction).", "Measured: bulk modulus 154 GPa (orthorhombic perovskite)."], "structure": {"cell": {"a": 5.915, "b": 11.827, "c": 8.219}, "sites": [["Pb", "4g", 0.2032, 0.1298, 0], ["Pb", "4h", 0.1942, 0.1237, 0.5], ["Zr", "8i", 0.2398, 0.376, 0.2504], ["O", "4e", 0, 0, 0.2966], ["O", "4f", 0, 0.5, 0.2691], ["O", "4g", 0.1987, 0.9036, 0], ["O", "4h", 0.2235, 0.8446, 0.5], ["O", "8i", 0.0326, 0.2383, 0.2201]], "relaxed_in": "r²SCAN", "starting_structure": "a measured one from the Crystallography Open Database"}, "ground_state": {"method": "r²SCAN", "program": "dft", "energy_above_hull_meV_per_atom": 34, "band_gap_eV": 3.26, "band_gap_with_spin_orbit_eV": 2.96, "magnetic_order": "none"}, "notes_on_the_results": {"notes": ["With 2% less and more volume (steps of 0.02 in ln V), and the shape and atoms relaxed, the pressure changes by +2.62 and −2.29 GPa, which is a bulk modulus of 123 GPa. Each 1% of volume changes a by 0.49%, b by 0.21% and c by 0.29%.", "The r²SCAN gap changes by −84 meV when squeezed and by +88 meV when stretched, so dE/d ln V is 4.30 eV and dE/dP is −35.0 meV per GPa.", "The gap stays direct, so the least direct gap has nearly the same slope.", "The remaining notes are on the crystal's structure and ground state.", "The ground state's band edges weren't searched for again with spin–orbit coupling, so its gap with that may be too wide."]}, "run_times": {"this_property": ["r²SCAN relaxation in a fixed cell, 6 runs (40 atoms, 80 k-points): from 2.1 min (8 steps) to 3.7 min (7 steps) on 16 vCPUs, summing to 18 min.", "r²SCAN single point with band energies, 3 runs (40 atoms, 16 k-points, bands at 33 k-points): 27 to 39 s each on 16 vCPUs, summing to 94 s.", "Together these used 5.1 vCPU-hours."]}}